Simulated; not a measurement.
{"formula": "Ca4Al6O13", "space_group": "I-43m", "property": "Raman spectrum", "method": {"name": "harmonic modes at Γ, from force constants, Born charges and Raman tensors by perturbation theory in r²SCAN, with Placzek's formula for a powder's areas at 532 nm and 300 K, off resonance", "program": "The DFT code, with our own scripts for the modes, their symmetries and their areas", "known_error": "In our tests on 40 insulators, half of 110 measured Raman lines were met within 1.4%, and nine in ten within 7%; the line of largest area was the one that is measured strongest in 8 of 10 crystals (whose spectra we took from memory), and no efficiency was set against a measured one."}, "notes": ["Strongest means of largest area. Widths aren't calculated, and a narrow line may stand taller.", "Only a few kinds of bond are examined in naming a mode's motion, so it may also stretch others.", "The remaining notes are on the crystal's structure and ground state.", "The gap in r²SCAN is typically 20 to 30% too narrow, by our tests."], "caution": "Some of these results are doubtful; see the notes after them.", "values": {"lines_allowed_by_symmetry": 18, "strongest_line_cm-1": 340, "strongest_line_percent_of_area": 29, "strongest_line_efficiency_1e-9_per_cm_per_sr": 14, "total_efficiency_1e-9_per_cm_per_sr": 47, "lines": [{"frequency_cm-1": 121, "symmetry": "T2", "area_percent_of_strongest": 8, "kinetic_energy_and_motion": "O 66%, Ca 26%"}, {"frequency_cm-1": 198, "symmetry": "E", "area_percent_of_strongest": 41, "kinetic_energy_and_motion": "Ca 93%"}, {"frequency_cm-1": 201, "symmetry": "T2", "area_percent_of_strongest": 11, "kinetic_energy_and_motion": "Ca 64%, O 26%"}, {"frequency_cm-1": 222, "symmetry": "A1", "area_percent_of_strongest": 10, "kinetic_energy_and_motion": "O 54%, Ca 46%"}, {"frequency_cm-1": 225, "symmetry": "T2", "area_percent_of_strongest": 6, "kinetic_energy_and_motion": "O 57%, Ca 35%"}, {"frequency_cm-1": 262, "symmetry": "E", "area_percent_of_strongest": 33, "kinetic_energy_and_motion": "O 83%, Al 16%"}, {"frequency_cm-1": 309, "symmetry": "T2", "area_percent_of_strongest": 4, "kinetic_energy_and_motion": "O 76%, Al 16%"}, {"frequency_cm-1": 316, "symmetry": "A1", "area_percent_of_strongest": 6, "kinetic_energy_and_motion": "O 52%, Ca 48%"}, {"frequency_cm-1": 340, "symmetry": "T2", "area_percent_of_strongest": 100, "kinetic_energy_and_motion": "O 77%, Ca 18%"}, {"frequency_cm-1": 423, "symmetry": "T2", "area_percent_of_strongest": 1, "kinetic_energy_and_motion": "O 50%, Al 44%"}, {"frequency_cm-1": 445, "symmetry": "T2", "area_percent_of_strongest": 3, "kinetic_energy_and_motion": "O 54%, Al 34%"}, {"frequency_cm-1": 482, "symmetry": "E", "area_percent_of_strongest": "<1", "kinetic_energy_and_motion": "O 63%, Al 31%"}, {"frequency_cm-1": 562, "symmetry": "A1", "area_percent_of_strongest": 66, "kinetic_energy_and_motion": "O 94%"}, {"frequency_cm-1": 599, "symmetry": "E", "area_percent_of_strongest": 37, "kinetic_energy_and_motion": "O 67%, Al 33%; stretches Al–O"}, {"frequency_cm-1": 679, "symmetry": "T2", "area_percent_of_strongest": "<1", "kinetic_energy_and_motion": "Al 63%, O 37%; stretches Al–O"}, {"frequency_cm-1": 718, "symmetry": "T2", "area_percent_of_strongest": 4, "kinetic_energy_and_motion": "Al 55%, O 45%; stretches Al–O"}, {"frequency_cm-1": 815, "symmetry": "T2", "area_percent_of_strongest": 8, "kinetic_energy_and_motion": "O 72%, Al 28%; stretches Al–O"}, {"frequency_cm-1": 852, "symmetry": "E", "area_percent_of_strongest": 2, "kinetic_energy_and_motion": "O 83%, Al 17%; stretches Al–O"}], "optical_modes_by_where_symmetry_allows_them": {"Raman": "3A1 + 5E", "Raman and infrared": "10T2", "neither Raman nor infrared": "2A2 + 7T1"}, "mean_electronic_permittivity": 2.6}, "structure": {"cell": {"a": 8.795}, "sites": [["Ca", "8c", 0.1538, 0.1538, 0.1538], ["Al", "12d", 0.25, 0.5, 0], ["O", "2a", 0, 0, 0], ["O", "24g", 0.1397, 0.1397, 0.4101]], "relaxed_in": "r²SCAN", "starting_structure": "a calculated one from the Materials Project"}, "ground_state": {"method": "r²SCAN", "program": "dft", "energy_above_hull_meV_per_atom": 38, "magnetic_order": "none"}, "notes_on_the_results": {"notes": ["The line at 562 cm⁻¹ is 66% as strong as the strongest, so the calculation's error could make them change places.", "Polar modes are given at their transverse frequencies, with only the Raman area that is scattered within about 15 cm⁻¹ of those. Their longitudinal and oblique waves scatter at other frequencies, up to 907 cm⁻¹, and are left out of the lines, the total and the shares.", "A separate calculation of its harmonic spectrum, by frozen waves, found no imaginary mode at its own wavevectors.", "The remaining notes are on the crystal's structure and ground state.", "Learned potentials relaxed some other structures of this formula and put them higher, and DFT didn't calculate them, so one may still be lower."]}, "run_times": {"this_property": ["r²SCAN DFPT Γ-point phonons, permittivity and Born charges with their ground state (23 atoms, 3×3×3 k-mesh, further k-points of its own for the field's response): 35 s on 16 vCPUs (AMD EPYC).", "r²SCAN DFPT Raman tensors and χ⁽²⁾ with their ground state (23 atoms, 2×2×2 k-mesh, 3×3×3 k-mesh for the density and further k-points of its own for the field's response): 25 s on 16 vCPUs (AMD EPYC).", "Together these used 16 vCPU-minutes."]}}